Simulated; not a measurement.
{"formula": "MnFe", "space_group": "C2/m", "property": "electric field gradients and quadrupole couplings", "method": {"name": "r²SCAN", "program": "dft", "known_error": "In our tests on 74 crystals, none a known magnet or with a U, 83 quadrupole couplings lay typically 10% from the measured ones, but small ones can be far off, and in four salts with nearly degenerate d orbitals Fe's Mössbauer splittings were mostly 1.6 to 3 times too large."}, "notes": ["The gradients are for atoms at rest. Vzz is the tensor's principal value of largest size. A coupling is the size of eQVzz/h, for the isotope's tabulated quadrupole moment Q (Stone, IAEA, INDC(NDS)-0833, 2021). A site's number counts its element's sites in the structure's order.", "The gradients are those of the magnetic state, whose order, uneven filling of the orbitals or slight distortion can give a site a gradient or an asymmetry that the structure's symmetry forbids. Where it makes a site's atoms differ, the largest is given. An NQR line leaves out the hyperfine field of that order, which would split it.", "The remaining notes are on the crystal's structure and ground state.", "r²SCAN puts the magnetic metals Cr, Fe and Co too low in energy beside many of their compounds, so one that has been made can seem unstable, most of all where that element is among its competing phases.", "r²SCAN can give a metal moments that are too large, or that the real one lacks, and can choose the wrong order.", "r²SCAN's large moments on Mn made several metals' volumes over 5% too large in our tests."], "caution": "Some of these results are doubtful; see the notes after them.", "structure": {"cell": {"a": 17.266, "b": 2.613, "c": 4.656, "beta": 98.34}, "sites": [["Mn", "4i", 0.0615, 0, 0.1767], ["Mn", "4i", 0.189, 0, 0.5643], ["Fe", "4i", 0.3136, 0, 0.9534], ["Fe", "4i", 0.4362, 0, 0.3317]], "relaxed_in": "r²SCAN", "starting_structure": "a calculated one from the Alexandria database"}, "values": {"sites": {"Mn1": {"Vzz_1e21_V_per_m2": 1.91, "asymmetry": 0.97, "Vzz_axis": "at 15° to its shortest bond (to Mn)", "isotope": "55Mn", "quadrupole_coupling_size_MHz": 15.2, "highest_NQR_line_MHz": 4.05}, "Mn2": {"Vzz_1e21_V_per_m2": -1.55, "asymmetry": 0.07, "Vzz_axis": "at 47° to its shortest bond (to Fe)", "isotope": "55Mn", "quadrupole_coupling_size_MHz": 12.4, "highest_NQR_line_MHz": 3.71}, "Fe1": {"Vzz_1e21_V_per_m2": 1.25, "asymmetry": 0.84}, "Fe2": {"Vzz_1e21_V_per_m2": -1.71, "asymmetry": 0.02}}}, "ground_state": {"method": "r²SCAN", "program": "dft", "energy_above_hull_meV_per_atom": 106, "magnetic_order": "antiferromagnetic"}, "notes_on_the_results": {"notes": ["By Löwdin's projections, Mn1's d orbitals hold 5.69 electrons, and dxy + dx²−y² − (dxz + dyz)/2 − dz² is +0.04, with z along the axis of Vzz; Mn2's d orbitals hold 5.73 electrons, and dxy + dx²−y² − (dxz + dyz)/2 − dz² is −0.04, with z along the axis of Vzz. These counts move charge from anions to cations, so they compare only between sites with like neighbours, and to about 0.03 electron. A positive imbalance makes Vzz more positive, but uneven p orbitals, which aren't counted, often outweigh it.", "At Fe1 and Fe2, a coarser mesh of k-points may change the gradient by up to a quarter, or by 0.04 × 10²¹ V/m² where it is small.", "Where the asymmetry is near 1, Vzz's sign and axis say little."]}, "run_times": {"this_property": ["r²SCAN single point with electric field gradients, 2 runs (16 atoms, spin-polarised): 72 s (480 k-points) and 2.4 min (1,080 k-points) on 16 vCPUs (Intel Xeon).", "r²SCAN single point (16 atoms, 480 k-points, spin-polarised): 2.1 min on 16 vCPUs (Intel Xeon).", "Together these used 91 vCPU-minutes."]}}